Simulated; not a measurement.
{"series": "The electrons' wind on dissolved Fe in conductors for wiring", "what_changes": "the conductor, and the jump where it has several", "about": "These values are gathered from the members' own records, and the series may have further members that aren't given here. A pair of members is compared in the methods that have both. The methods disagree on it if two put it in opposite orders, each by more than any stated margin, and it's otherwise too close to tell if one is within that margin. Signs are counted likewise. A percentage is null where the mean size is within the margin. Agreement between methods doesn't show that they're right.", "quantities": [{"quantity": "the wind's coefficient K, in µΩ·cm, for a current along the jump", "methods_and_checks": ["By our own script, with one relaxation time, on Hamiltonians from plane-wave PAW DFT, for a named jump into a vacancy in the bulk. K is the current's work over the whole jump, divided by the jump's length, the charge e and the current density. It's negative where the atom is pushed along the electrons' flow, towards the anode, and K over the metal's resistivity is the wind's part of this jump's effective charge Z*. The field's direct force isn't in it. An element's measured Z* combines all the jumps that carry it through the crystal, and a solute's also has the flow of vacancies around it. This method missed its lab check. Against 14 firmly measured effective charges times resistivities, nearly all in noble or simple metals, the main method had the wrong sign in 1 (sodium, whose cold cell distorted), and erred by a factor of 1.7 on average, with a wrong sign counted as tenfold. Against 14 less certain ones it had the wrong sign in 4, and the factor was 3.3. In transition metals its sign was wrong in 3 of 4. Most measurements include the direct force, and laboratories differ severalfold. We found none for Ru, Mo, Rh, Ir, W or a compound."], "members": [{"member": "Fe's jump of 2.53 Å along [0 0.5 0.5] in Cu", "note": "In r²SCAN the atom's d shell abruptly changes its filling, so K is rough. The straight line between two Hamiltonians is an assumption, and these runs can't say whether a real atom has such states. In r²SCAN an image's electronic state has less symmetry than its atoms. We kept to one of that state's equivalent copies, which share their K along the jump. The functionals differ widely here. A magnetic defect's scattering depends on how near each puts its spin-split levels to the Fermi level, so the first one's value is no surer than the others'.", "r²SCAN": -193.0, "PBEsol": -332.0, "RPBE": -297.0}, {"member": "Fe's jump of 2.72 Å along [0 0.5 0.5] in Ir", "note": "K's real sign may be the opposite, since this method often had the wrong sign against the few, uncertain measurements in transition metals.", "r²SCAN": 67.0, "PBEsol": 73.0, "RPBE": 72.0}, {"member": "Fe's jump of 2.73 Å along [0.5 0.5 0.5] in Mo", "note": "K's real sign may be the opposite, since this method often had the wrong sign against the few, uncertain measurements in transition metals.", "r²SCAN": -30.0, "PBEsol": -20.0, "RPBE": -21.0}, {"member": "Fe's jump of 2.86 Å along [0.5 0.5 0.5] in Ta", "note": "K's real sign may be the opposite, since this method often had the wrong sign against the few, uncertain measurements in transition metals.", "r²SCAN": 88.0, "PBEsol": 92.0, "RPBE": 92.0}, {"member": "Fe's jump of 2.74 Å along [0.5 0.5 0.5] in W", "note": "K's real sign may be the opposite, since this method often had the wrong sign against the few, uncertain measurements in transition metals.", "r²SCAN": -82.0, "PBEsol": -66.0, "RPBE": -77.0}, {"member": "Fe's jump of 2.83 Å along [0 0.5 0.5] in Al", "note": "The functionals differ widely here. A magnetic defect's scattering depends on how near each puts its spin-split levels to the Fermi level, so the first one's value is no surer than the others'.", "r²SCAN": -489.0, "PBEsol": -730.0, "RPBE": -631.0}, {"member": "Fe's jump of 2.86 Å along [0.5 0.5 0.5] in Nb", "note": "K's real sign may be the opposite, since this method often had the wrong sign against the few, uncertain measurements in transition metals.", "r²SCAN": 76.0, "PBEsol": 68.0, "RPBE": 74.0}, {"member": "Fe's jump of 2.58 Å along [0.5 0.5 0.5] in V"}, {"member": "Fe's jump of 2.77 Å along [0 0.5 0.5] in Pd"}, {"member": "Fe's jump of 2.79 Å along [0 0.5 0.5] in Pt"}, {"member": "Fe's jump of 2.90 Å along [0 0.5 0.5] in Ag", "note": "In r²SCAN and RPBE the atom's d shell abruptly changes its filling, so K is rough. The straight line between two Hamiltonians is an assumption, and these runs can't say whether a real atom has such states. In r²SCAN and RPBE an image's electronic state has less symmetry than its atoms. We kept to one of that state's equivalent copies, which share their K along the jump. The functionals differ widely here. A magnetic defect's scattering depends on how near each puts its spin-split levels to the Fermi level, so the first one's value is no surer than the others'.", "r²SCAN": -177.0, "PBEsol": -402.0, "RPBE": -233.0}, {"member": "Fe's jump of 2.92 Å along [0 0.5 0.5] in Au", "note": "In r²SCAN and RPBE the atom's d shell abruptly changes its filling, so K is rough. The straight line between two Hamiltonians is an assumption, and these runs can't say whether a real atom has such states. In r²SCAN and RPBE an image's electronic state has less symmetry than its atoms. We kept to one of that state's equivalent copies, which share their K along the jump. The functionals differ widely here. A magnetic defect's scattering depends on how near each puts its spin-split levels to the Fermi level, so the first one's value is no surer than the others'.", "r²SCAN": -121.0, "PBEsol": -246.0, "RPBE": -167.0}]}]}